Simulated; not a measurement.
{"series": "The ions of Si(OH)2(OMe)ₙ, in the gas", "what_changes": "the number of OMe ligands, n", "about": "These values are gathered from the members' own records, and the series may have further members that aren't given here. A pair of members is compared in the methods that have both. The methods disagree on it if two put it in opposite orders, each by more than any stated margin, and it's otherwise too close to tell if one is within that margin. Signs are counted likewise. A percentage is null where the mean size is within the margin. Agreement between methods doesn't show that they're right.", "quantities": [{"quantity": "the vertical ionisation energy, in eV", "methods_and_checks": ["Single points in PySCF, in a triple-zeta basis with diffuse functions (quadruple zeta for CCSD(T)), on ωB97X-D3(BJ) structures, with a shared spin–orbit shift and, unless the value is vertical, zero-point energy. A member may never have been made. The check that follows covers only the members that are marked as within it. On 58 measured vertical ionisation energies of main-group molecules (all closed-shell, and mostly halides, hydrides and organics), ωB97M-V is off by a mean of 0.14 eV (1.3%), which passes the limit of 3% that was set beforehand, as do its trends."], "members": [{"member": "Si(OH)2", "ωB97M-V": 9.74, "PBE0-D3(BJ)": 9.58, "r²SCAN-D4": 9.42, "B2GP-PLYP-D3(BJ)": 9.63, "CCSD(T)": 9.77}, {"member": "Si(OH)2(OMe)", "ωB97M-V": 7.87, "PBE0-D3(BJ)": 8.04, "r²SCAN-D4": 7.98, "B2GP-PLYP-D3(BJ)": 7.95, "CCSD(T)": 7.98}, {"member": "Si(OH)2(OMe)2", "ωB97M-V": 10.69, "PBE0-D3(BJ)": 10.24, "r²SCAN-D4": 9.84, "B2GP-PLYP-D3(BJ)": 10.66, "CCSD(T)": 10.96}], "agreement": {"margin": 0.05, "all methods": {"on_each_member's_sign": {"agree": 3, "disagree": 0}, "on_each_pair's_order": {"agree": 3, "disagree": 0}}, "PBE0-D3(BJ) against ωB97M-V": {"on_each_member's_sign": {"agree": 3, "disagree": 0}, "on_each_pair's_order": {"agree": 3, "disagree": 0}, "mean_difference": -0.147, "mean_absolute_difference_as_percent_of_the_mean_size": 2.8, "mean_absolute_difference_in_changes_between_members_as_percent_of_their_mean_size": 22.0}, "r²SCAN-D4 against ωB97M-V": {"on_each_member's_sign": {"agree": 3, "disagree": 0}, "on_each_pair's_order": {"agree": 3, "disagree": 0}, "mean_difference": -0.353, "mean_absolute_difference_as_percent_of_the_mean_size": 4.5, "mean_absolute_difference_in_changes_between_members_as_percent_of_their_mean_size": 34.0}, "B2GP-PLYP-D3(BJ) against ωB97M-V": {"on_each_member's_sign": {"agree": 3, "disagree": 0}, "on_each_pair's_order": {"agree": 3, "disagree": 0}, "mean_difference": -0.02, "mean_absolute_difference_as_percent_of_the_mean_size": 0.8, "mean_absolute_difference_in_changes_between_members_as_percent_of_their_mean_size": 6.7}, "CCSD(T) against ωB97M-V": {"on_each_member's_sign": {"agree": 3, "disagree": 0}, "on_each_pair's_order": {"agree": 3, "disagree": 0}, "mean_difference": 0.137, "mean_absolute_difference_as_percent_of_the_mean_size": 1.4, "mean_absolute_difference_in_changes_between_members_as_percent_of_their_mean_size": 8.5}}}, {"quantity": "the adiabatic ionisation energy, in eV", "methods_and_checks": ["Single points in PySCF, in a triple-zeta basis with diffuse functions (quadruple zeta for CCSD(T)), on ωB97X-D3(BJ) structures, with a shared spin–orbit shift and, unless the value is vertical, zero-point energy. A member may never have been made. Each ion has the lowest form that any start reached. Other isomers weren't searched for, and may lie lower. The check that follows covers only the members that are marked as within it. On 34 measured adiabatic ionisation energies of main-group molecules (mostly small hydrides, halides and alkyls, and none of Ga, In, Sn or Zn), ωB97M-V is off by a mean of 0.16 eV (1.6%), which passes the limit of 3% that was set beforehand, as do its trends."], "members": [{"member": "Si(OH)2", "ωB97M-V": 9.12, "PBE0-D3(BJ)": 8.94, "r²SCAN-D4": 8.79, "B2GP-PLYP-D3(BJ)": 8.99, "CCSD(T)": 9.14}, {"member": "Si(OH)2(OMe)", "ωB97M-V": 6.35, "PBE0-D3(BJ)": 6.57, "r²SCAN-D4": 6.61, "B2GP-PLYP-D3(BJ)": 6.42, "CCSD(T)": 6.45}, {"member": "Si(OH)2(OMe)2", "ωB97M-V": 9.78, "PBE0-D3(BJ)": 9.52, "r²SCAN-D4": 9.26, "B2GP-PLYP-D3(BJ)": 9.89, "CCSD(T)": 9.99}], "agreement": {"margin": 0.05, "all methods": {"on_each_member's_sign": {"agree": 3, "disagree": 0}, "on_each_pair's_order": {"agree": 3, "disagree": 0}}, "PBE0-D3(BJ) against ωB97M-V": {"on_each_member's_sign": {"agree": 3, "disagree": 0}, "on_each_pair's_order": {"agree": 3, "disagree": 0}, "mean_difference": -0.0733, "mean_absolute_difference_as_percent_of_the_mean_size": 2.6, "mean_absolute_difference_in_changes_between_members_as_percent_of_their_mean_size": 14.0}, "r²SCAN-D4 against ωB97M-V": {"on_each_member's_sign": {"agree": 3, "disagree": 0}, "on_each_pair's_order": {"agree": 3, "disagree": 0}, "mean_difference": -0.197, "mean_absolute_difference_as_percent_of_the_mean_size": 4.4, "mean_absolute_difference_in_changes_between_members_as_percent_of_their_mean_size": 22.7}, "B2GP-PLYP-D3(BJ) against ωB97M-V": {"on_each_member's_sign": {"agree": 3, "disagree": 0}, "on_each_pair's_order": {"agree": 3, "disagree": 0}, "mean_difference": 0.0167, "mean_absolute_difference_as_percent_of_the_mean_size": 1.2, "mean_absolute_difference_in_changes_between_members_as_percent_of_their_mean_size": 7.0}, "CCSD(T) against ωB97M-V": {"on_each_member's_sign": {"agree": 3, "disagree": 0}, "on_each_pair's_order": {"agree": 3, "disagree": 0}, "mean_difference": 0.11, "mean_absolute_difference_as_percent_of_the_mean_size": 1.3, "mean_absolute_difference_in_changes_between_members_as_percent_of_their_mean_size": 5.5}}}, {"quantity": "the peak of the total cross section for ionisation by electrons, in Å²", "methods_and_checks": ["The binary-encounter-Bethe (BEB) model, on PySCF's Hartree–Fock orbitals with its threshold moved to DFT's ionisation energy, or on G₀W₀'s levels from ωB97X-D3(BJ). Both have core potentials beyond Ne. On 13 measured peak cross sections of main-group molecules (etchants, CO2 and halides of Si, Ga, Ge and Sn), BEB on Hartree–Fock's levels is off by a mean of 1.54 Å² (20.6%), and it misses the limits that were set beforehand (20% in values, 50% in their differences, and 85% of those with the right sign). On those 13, BEB on G₀W₀'s levels is off by 22.7%, and misses the limits too. On 7 more (alcohols, oxides of nitrogen and C2H2), which are too few to judge, the two are off by 12.5% and 20.6%, or 16.1% and 19.5% with a rough value for SiMe4."], "members": [{"member": "Si(OH)2", "BEB on Hartree–Fock's levels": 6.37, "BEB on G₀W₀'s levels": 7.09}, {"member": "Si(OH)2(OMe)", "BEB on Hartree–Fock's levels": 10.2, "BEB on G₀W₀'s levels": 11.6}, {"member": "Si(OH)2(OMe)2", "BEB on Hartree–Fock's levels": 13.9, "BEB on G₀W₀'s levels": 15.9}], "agreement": {"BEB on G₀W₀'s levels against BEB on Hartree–Fock's levels": {"on_each_member's_sign": {"agree": 3, "disagree": 0}, "on_each_pair's_order": {"agree": 3, "disagree": 0}, "mean_difference": 1.37, "mean_absolute_difference_as_percent_of_the_mean_size": 13.5, "mean_absolute_difference_in_changes_between_members_as_percent_of_their_mean_size": 17.0}}}, {"quantity": "the mean static electronic polarisability, in Å³", "methods_and_checks": ["ωB97M-V without its VV10 term, in PySCF, with all electrons in x2c-TZVPPall and diffuse functions. The polarisability is the electronic part alone, from the dipole in small static fields. The check that follows covers only the members that are marked as within it. On 16 measured polarisabilities (of hydrides, halides, three metallocenes and OsO4), ωB97M-V is off by a mean of 0.31 Å³ (3.6%), which passes the limit of 6% that was set beforehand, as do its trends."], "members": [{"member": "Si(OH)2", "ωB97M-V": 5.88}, {"member": "Si(OH)2(OMe)", "ωB97M-V": 8.32}, {"member": "Si(OH)2(OMe)2", "ωB97M-V": 9.51}]}]}